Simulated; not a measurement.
{"formula": "TlSr2TaO6", "space_group": "P2_1/c", "property": "refractive index and optical absorption", "method": {"name": "r²SCAN by independent particles, moved to HSE06's gap, without excitons, local fields, phonons or spin–orbit coupling", "program": "dft", "known_error": "In our tests on 54 crystals with direct gaps over 1.2 eV, it missed the refractive index measured below the gap by 3% on average, while Abbe numbers were about a quarter too high, and absorption near the edge was often only half the measured."}, "notes": ["If p, d or f levels of Tl form a band edge, spin–orbit coupling mixes them, which can brighten a weak or forbidden transition, though not one that parity forbids.", "The onsets share the error of HSE06's gap. In our tests on 25 oxides of early transition metals to which it gave 2 to 4 eV, HSE06 missed the measured gap, mostly an edge of absorption, by 0.4 eV on average, and was usually too wide.", "The remaining notes are on the crystal's structure and ground state.", "The gap in r²SCAN is typically 20 to 30% too narrow, by our tests."], "structure": {"cell": {"a": 5.786, "b": 5.888, "c": 10.042, "beta": 125.12}, "sites": [["Tl", "2a", 0, 0, 0], ["Sr", "4e", 0.2583, 0.0415, 0.749], ["Ta", "2d", 0.5, 0, 0.5], ["O", "4e", 0.1818, 0.0274, 0.2662], ["O", "4e", 0.2653, 0.693, 0.0413], ["O", "4e", 0.358, 0.2255, 0.0479]], "relaxed_in": "r²SCAN", "starting_structure": "a calculated one from the Alexandria database"}, "values": {"refractive_index_at_long_wavelengths": 2.08, "electronic_permittivity": 4.34, "refractive_index_at_589_nm": 2.14, "refractive_index_at_589_nm_by_polarisation": {"at 48° from c": 2.14, "at 13° from a": 2.15, "along b": 2.15}, "birefringence_at_long_wavelengths": 0.009, "birefringence_at_589_nm": 0.011, "abbe_number": 24, "onset_of_direct_absorption_at_1_per_μm_eV": 4.26, "onset_above_band_gap_eV": 0.5, "onset_of_direct_absorption_at_10_per_μm_eV": 4.63, "direct_absorption_at_589_nm_per_μm": 0, "efficiency_of_an_ideal_solar_cell_0.5_μm_thick_by_direct_absorption_percent": 0.0}, "ground_state": {"method": "r²SCAN", "program": "dft", "energy_above_hull_meV_per_atom": 0, "magnetic_order": "none"}, "notes_on_the_results": {"notes": ["Every transition is moved up by 1.03 eV, which makes the least direct gap 4.14 eV, as in HSE06. The band gap in HSE06 is 3.76 eV, and without phonons nothing is absorbed between the two.", "The transition across r²SCAN's least direct gap, at Γ, is forbidden or nearly so: its Kane energy 2|p|²/m is under 0.01 eV. The first transition at that point whose mean Kane energy is 1 eV or more lies 0.46 eV higher.", "The polarisations' onsets lie close together: their spread, from where one reaches 1 per μm to where all do, is 0.03 eV.", "Up to 11 eV, the mean ε₂, smoothed by 0.1 eV, has peaks of 5.2 at 5.2 eV, 6.3 at 7.3 eV and 3.5 at 9.5 eV."]}, "run_times": {"this_property": ["HSE06 single point with band energies (20 atoms, 36 k-points, bands at 9 k-points): 61 s on 16 vCPUs (Intel Xeon).", "r²SCAN single point with independent-particle optics (20 atoms, 75 k-points, 173 bands, k·p interpolation between the k-points): 3.1 min on 4 vCPUs (Intel Xeon).", "r²SCAN single point with independent-particle optics (20 atoms, 75 k-points, 1 k-point for the optics, 62 empty bands): 55 s on 4 vCPUs (Intel Xeon).", "Together these used 33 vCPU-minutes."]}}